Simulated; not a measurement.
{"formula": "TiV2O6", "space_group": "C2/m", "property": "band gap and magnetic moments under pressure", "method": {"name": "r²SCAN+U (U = 1.4 eV on Ti and 1 eV on V), from cells of slightly less and more volume with the shape and atoms relaxed, at 0 K", "program": "dft", "known_error": "In our tests of r²SCAN on nine mostly stiff crystals without moments, the gap's dE/d ln V was on average 1.0 eV from the measured one and its dE/dP 7 meV per GPa, though a soft crystal's error per GPa can be many times that, and those tests say nothing of a magnet's slopes."}, "notes": ["The remaining notes are on the crystal's structure and ground state.", "r²SCAN+U can choose the wrong magnetic order, or give one to a crystal that really has none.", "A U can give moments to a compound with one d electron that really has none, as it does the metal SrVO₃, and VO₂, whose ions really pair."], "caution": "Some of these results are doubtful; see the notes after them.", "values": {"gap_slope_with_pressure_meV_per_GPa": 2.6, "gap_slope_with_log_volume_eV": -0.32, "least_direct_gap_slope_with_log_volume_eV": 0.11, "log_moment_slope_with_log_volume": 0.25, "hydrostatic_bulk_modulus_GPa": 122}, "structure": {"cell": {"a": 10.1, "b": 3.178, "c": 7.053, "beta": 93.46}, "sites": [["Ti", "2a", 0, 0, 0], ["V", "4i", 0.2683, 0, 0.682], ["O", "4i", 0.1384, 0, 0.819], ["O", "4i", 0.1728, 0, 0.4217], ["O", "4i", 0.4142, 0, 0.8699]], "relaxed_in": "r²SCAN+U (U = 1.4 eV on Ti and 1 eV on V)", "starting_structure": "a calculated one from the Alexandria database"}, "ground_state": {"method": "r²SCAN+U", "program": "dft", "energy_above_hull_meV_per_atom": 91, "band_gap_eV": 0.88, "magnetic_order": "antiferromagnetic", "kind_of_order_is_decided_in_this_method": false}, "notes_on_the_results": {"notes": ["With 2% less and more volume (steps of 0.02 in ln V), and the shape and atoms relaxed, in the same magnetic order, the pressure changes by +2.50 and −2.39 GPa, which is a bulk modulus of 122 GPa. Each 1% of volume changes a by 0.52%, b by 0.49% and c by 0.00%, and the angles too.", "The r²SCAN+U gap changes by +5 meV when squeezed and by −8 meV when stretched, so dE/d ln V is −0.32 eV and dE/dP is 2.6 meV per GPa.", "The least direct gap changes by −4 meV when squeezed and by 0 meV when stretched, so its dE/d ln V is 0.11 eV and its dE/dP is −0.9 meV per GPa. The two sides differ, so that slope is rough.", "The integral of the spin density's size, which is 0.27 μB per atom, changes by −0.50% when squeezed and by +0.52% when stretched, so d ln m/d ln V is 0.25.", "A slope of under 1 eV in the volume is within the method's error, so even its sign is unsure.", "The remaining notes are on the crystal's structure and ground state.", "The magnetic order is undecided, since the lowest states are too close to rank with confidence.", "The gap depends on the order: in r²SCAN+U and on the same k-points, another state, with a net moment of 2.0 μB per formula unit, has a gap that is 0.22 eV narrower."]}, "run_times": {"this_property": ["r²SCAN+U relaxation in a fixed cell, 9 runs (18 atoms, 192 k-points, spin-polarised): from 35 s (3 steps) to 59 s (6 steps) on 16 vCPUs (AMD EPYC), summing to 7.3 min.", "r²SCAN+U single point with band energies, 3 runs (18 atoms, 192 k-points, bands at 46 k-points, spin-polarised): 21 to 22 s each on 16 vCPUs (AMD EPYC), summing to 65 s.", "Together these used 2.2 vCPU-hours."]}}